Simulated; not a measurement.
{"formula": "RbVO(PO4)", "space_group": "P2_12_12_1", "property": "magnetic ground state among collinear orders", "method": {"name": "r²SCAN+U (U = 1 eV on V)", "program": "dft", "known_error": "On oxides and halides with a U in our tests, it told rightly whether a magnet has a net moment or is an antiferromagnet in 158 of 184, missed measured ordered moments by 0.3 μB on average, and gave an order to 10 of 11 that really have none. Its competing phases and elements may have used one too. Put on one zero, their energies agreed within 0.13 meV per atom in nine of ten, but about one magnetic run in fifty ended in another state."}, "notes": ["The moments are spins alone, and a site's is that within a sphere whose radius is about 0.4 of its atom's shortest bond.", "A label such as O3 counts that element's sites, in the structure's order.", "A real form can lie above another if it is made at high pressure or temperature. DFT can also misrank two forms, as r²SCAN puts rutile above anatase, and hcp Co above bcc.", "A U can give moments to a compound with one d electron that really has none, as it does the metal SrVO₃, and VO₂, whose ions really pair."], "caution": "Some of these results are doubtful; see the notes after them.", "structure": {"cell": {"a": 7.622, "b": 7.925, "c": 8.335}, "sites": [["Rb", "4a", 0.1204, 0.045, 0.2725], ["V", "4a", 0.1119, 0.4625, 0.621], ["P", "4a", 0.1249, 0.3197, 0.9036], ["O", "4a", 0.0203, 0.93, 0.6752], ["O", "4a", 0.0619, 0.1405, 0.9352], ["O", "4a", 0.0682, 0.3318, 0.4811], ["O", "4a", 0.1886, 0.3933, 0.0639], ["O", "4a", 0.232, 0.669, 0.272]], "relaxed_in": "r²SCAN+U (U = 1 eV on V)", "starting_structure": "a measured one from the Crystallography Open Database"}, "values": {"magnetic_order": "ferromagnetic", "kind_of_order_is_decided_in_this_method": false, "net_moment_μB_per_formula_unit": 1.0, "magnetisation_T": 0.093, "site_moments_μB": {"V": 0.71, "O3": -0.11}, "list_of_orders": [{"order": "parallel spins", "energy_meV_per_magnetic_atom": 0}, {"order": "spins opposed in half of the V–V pairs at 4.71 Å, half at 4.82 Å and all at 5.47 Å", "energy_meV_per_magnetic_atom": 0.3}, {"order": "spins opposed in half of the V–V pairs at 4.71 Å, none at 4.82 Å and half at 5.47 Å", "energy_meV_per_magnetic_atom": 0.4}, {"order": "spins opposed in none of the V–V pairs at 4.71 Å, half at 4.82 Å and half at 5.47 Å", "energy_meV_per_magnetic_atom": 0.6}, {"order": "spins opposed in all of the V–V pairs at 4.71 Å, all at 4.82 Å and none at 5.47 Å", "energy_meV_per_magnetic_atom": 0.7}]}, "ground_state": {"method": "r²SCAN+U", "program": "dft", "energy_above_hull_meV_per_atom": 22}, "notes_on_the_results": {"notes": ["By their coarse meshes of k-points, the list's energies can be several meV off.", "The lowest orders that were compared lie within 1 meV per magnetic atom of each other, so in this method the crystal would order only below about 10 K, if at all, unless other pairs of spins couple more strongly.", "The crystal lies 22 meV per atom above another structure of this formula, one built by analogy with a form of RbTiPO₅, in space group Pna2_1.", "The magnetic order is undecided, since the lowest states are too close to rank with confidence. One of them has opposed spins and no net moment, and the values are for another.", "This is the lowest state found from 12 collinear starts. The list's distances and energies, per V, are from rougher runs with fewer k-points, on the structure relaxed from parallel spins. With the full k-points, and relaxed only where that promised a gain, the best other state lies 0.3 meV per V higher. The gap depends on the order: in r²SCAN+U and on the same k-points, another state, with opposed spins and no net moment, has a gap that is 0.08 eV wider. The list leaves out further states, from +0.7 up.", "The electrons with a U may settle in several states, and this is the lowest that a search found in this cell."]}}